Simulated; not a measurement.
{"formula": "AgCrSnCl6", "space_group": "P312", "property": "magnetic ground state among collinear orders", "method": {"name": "r²SCAN+U+rVV10 (U = 1 eV on Cr)", "program": "dft", "known_error": "On oxides and halides with a U in our tests, it told rightly whether a magnet has a net moment or is an antiferromagnet in 158 of 184, missed measured ordered moments by 0.3 μB on average, and gave an order to 10 of 11 that really have none. Its competing phases and elements may have used any of our builds. Put on one zero, their energies agreed within 0.13 meV per atom in nine of ten, but about one magnetic run in fifty ended in another state."}, "notes": ["The moments are spins alone, and a site's is that within a sphere whose radius is about 0.4 of its atom's shortest bond.", "The values with spin–orbit coupling rest on a further run, with no atom moved and the spins started along c. All the others leave it out.", "In our tests on five chlorides and bromides, the gap in r²SCAN with a U was up to 1.5 eV too narrow."], "caution": "Some of these results are doubtful; see the notes after them.", "structure": {"cell": {"a": 6.564, "c": 5.926}, "sites": [["Ag", "1a", 0, 0, 0], ["Cr", "1c", "1/3", "2/3", 0], ["Sn", "1f", "2/3", "1/3", 0.5], ["Cl", "6l", 0.0413, 0.3706, 0.2325]], "relaxed_in": "r²SCAN+U+rVV10 (U = 1 eV on Cr)", "starting_structure": "a calculated one from the Alexandria database"}, "values": {"magnetic_order": "antiferromagnetic", "kind_of_order_is_decided_in_this_method": true, "net_moment_μB_per_formula_unit": 0.0, "site_moments_μB": {"Cr": [2.78, -2.78]}, "with_spin_orbit": {"sizes_of_spin_moments_μB": {"Cr": 2.78}}, "without_it_on_the_same_k_points": {"sizes_of_spin_moments_μB": {"Cr": 2.78}}, "list_of_orders": [{"order": "the ground state's order (spins opposed in all of the Cr–Cr pairs at 5.93 Å and 2/3 at 6.56 Å)", "energy_meV_per_magnetic_atom": -3.2}, {"order": "spins opposed in none of the Cr–Cr pairs at 5.93 Å and 2/3 at 6.56 Å", "energy_meV_per_magnetic_atom": -0.5}, {"order": "spins opposed in all of the Cr–Cr pairs at 5.93 Å and none at 6.56 Å", "energy_meV_per_magnetic_atom": -0.4}, {"order": "parallel spins", "energy_meV_per_magnetic_atom": 0}]}, "ground_state": {"method": "r²SCAN+U+rVV10", "program": "dft", "energy_above_hull_meV_per_atom": 65}, "notes_on_the_results": {"notes": ["By their coarse meshes of k-points, the list's energies can be several meV off.", "Spins are opposed in all of the Cr–Cr pairs at 5.93 Å and in 2/3 at 6.56 Å. The spins form alternating (101) layers, 4.1 Å apart.", "This is the lowest state found from five collinear starts. The list's distances and energies, per Cr, are from rougher runs with fewer k-points, on the structure relaxed from parallel spins. With the full k-points, and relaxed only where that promised a gain, this state lies 3.2 meV per Cr below parallel spins. Relaxing this order promised next to no gain, so its structure is the one to which the parallel start relaxed. The list leaves out the state without moments, which lies at +3129."]}}